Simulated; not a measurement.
{"material": "amorphous Ge₀.₈Sc₀.₂O₁.₉ on 4H-SiC", "family": "amorphous insulators on GaN and silicon carbide", "design": {"channel": "4H-SiC", "host": "Ge", "guest": "Sc", "share": 0.2, "nitrogen": 0}, "what": "one cell of amorphous Ge₀.₈Sc₀.₂O₁.₉", "formula": "Sc8Ge32O76", "method": "Quenched from the melt with the learned potential PET-MAD, which also gave the vibrations, and relaxed with its cell in r²SCAN (our DFT code). The gap with vibrations is from one snapshot, so its difference from the gap at rest is noisy. A gap is at Γ. It passes over one filled level for every 20 anions, and up to as many empty ones that are spread over fewer than ten atoms. The optical permittivity is from r²SCAN in VASP.", "check_against_measurements": {"summary": "Barriers for holes were compared with 18 photoemission values from three groups, mostly of simple oxides on GaN. A change of insulator within one group's values was 0.63 eV off, against 1.03 eV for predicting no change, but among the metal oxides alone it was hardly better than predicting no change. Barriers for electrons failed the same check (1.6 eV off, no better than no change), and oxynitrides, the interface's own dipole and the other properties are unchecked.", "properties": {"barrier for holes": {"bar": "missed, with an error in a change of 0.63 eV, where 0.5 was allowed and predicting no change gives 1.03", "least_change_taken_as_resolved": "0.65 eV"}}, "failed": {"barrier for electrons": "an error in a change of 1.63 eV, against a bar of 0.50 and 1.60 for predicting no change"}}, "known_limit": "Against 12 measured cases on GaN and SiC, ten of this method's conduction edges were within about 0.8 eV, as often high as low. MgO's was about 3 eV too low, and that of an oxide of Al and Ti 1.5 eV too high. So a change in the barrier for electrons between insulators was no better than predicting none.", "caveats": ["By our own rule, a cell is partly crystallised if its cations' strongest Bragg peak is over half a perfect crystal's. Glassy ones have 0.15 to 0.4 of it, and some lie between.", "The hybrid's gaps of these glasses can miss those of real films by about 2 eV either way. Silica's is 9.9 eV against a measured 8.9 (Afanas'ev and Stesmans, 2000), and MgO's barriers on GaN are 2.3 eV for holes and 0.1 for electrons, against a measured 1.2 and 2.8 (Supardan and colleagues, 2019)."], "quench_ps": 15.0, "partly_crystallised": false, "density_g_cm3": 3.686, "optical_permittivity_zz": 2.848, "gap_ev": {"r2scan": 3.518, "hse06": 4.646, "dielectric_dependent_pbe0": 6.426, "dielectric_dependent_pbe0_with_vibrations": 6.161}, "cations": {"Ge": {"anions_around": 4.125, "median_bond_angstrom": 1.758}, "Sc": {"anions_around": 5.75, "median_bond_angstrom": 2.191}}, "largest_force_left_ev_angstrom": 0.059, "structure_from_learned_potential": {"lattice_angstrom": [[12.094, 0.0, 0.0], [0.0, 12.094, 0.0], [0.0, 0.0, 12.094]], "sites_fractional": [["O", 0.9625, 0.8005, 0.9981], ["Ge", 0.3514, 0.9315, 0.5458], ["O", 0.433, 0.7138, 0.8284], ["O", 0.8188, 0.2793, 0.7546], ["Ge", 0.0051, 0.2035, 0.503], ["O", 0.0, 0.1549, 0.3688], ["Sc", 0.4596, 0.2834, 0.211], ["O", 0.6221, 0.0762, 0.9496], ["Ge", 0.6989, 0.8036, 0.5765], ["O", 0.1067, 0.3266, 0.1388], ["O", 0.0786, 0.0159, 0.9787], ["Ge", 0.7083, 0.5255, 0.0865], ["O", 0.1638, 0.1535, 0.2229], ["Sc", 0.323, 0.7924, 0.9353], ["O", 0.5194, 0.126, 0.2539], ["O", 0.6411, 0.9327, 0.548], ["Ge", 0.5801, 0.9808, 0.4274], ["Ge", 0.3386, 0.0414, 0.7754], ["O", 0.4385, 0.8719, 0.652], ["Sc", 0.9837, 0.4291, 0.0837], ["O", 0.0191, 0.9288, 0.2831], ["O", 0.7156, 0.2711, 0.5364], ["O", 0.6263, 0.7109, 0.2086], ["O", 0.5993, 0.2872, 0.8429], ["O", 0.4266, 0.6149, 0.6347], ["Sc", 0.7855, 0.1719, 0.6438], ["O", 0.0559, 0.5127, 0.5258], ["O", 0.2915, 0.397, 0.5254], ["Ge", 0.9515, 0.4415, 0.5999], ["O", 0.6588, 0.4782, 0.9614], ["O", 0.7792, 0.4443, 0.3795], ["Ge", 0.0623, 0.2513, 0.2709], ["O", 0.6622, 0.0968, 0.7179], ["O", 0.0096, 0.1899, 0.8364], ["O", 0.5401, 0.3157, 0.0773], ["O", 0.9332, 0.317, 0.2347], ["O", 0.2458, 0.9249, 0.2631], ["Ge", 0.1947, 0.5088, 0.56], ["Sc", 0.3383, 0.0763, 0.2971], ["O", 0.2137, 0.2118, 0.9721], ["O", 0.3186, 0.3725, 0.1131], ["Ge", 0.5943, 0.741, 0.3452], ["Ge", 0.7277, 0.0031, 0.0118], ["O", 0.1965, 0.0938, 0.7791], ["Ge", 0.278, 0.8137, 0.1725], ["Ge", 0.9781, 0.9246, 0.9255], ["Sc", 0.321, 0.5847, 0.7975], ["O", 0.6266, 0.7404, 0.684], ["O", 0.0071, 0.4081, 0.7286], ["O", 0.3249, 0.0541, 0.6286], ["O", 0.1515, 0.2074, 0.5427], ["Ge", 0.558, 0.3726, 0.9483], ["O", 0.9096, 0.7571, 0.4165], ["O", 0.2054, 0.889, 0.6427], ["Ge", 0.5845, 0.1433, 0.8259], ["Ge", 0.2294, 0.2429, 0.113], ["O", 0.8345, 0.8277, 0.6167], ["O", 0.2171, 0.5209, 0.697], ["O", 0.4328, 0.4444, 0.9121], ["O", 0.6905, 0.0603, 0.3765], ["Ge", 0.9399, 0.8069, 0.2842], ["Ge", 0.2654, 0.7207, 0.4007], ["O", 0.0294, 0.8983, 0.7894], ["Ge", 0.6638, 0.1236, 0.2477], ["Ge", 0.481, 0.7386, 0.6923], ["O", 0.36, 0.8081, 0.4631], ["O", 0.7448, 0.0673, 0.1421], ["O", 0.2235, 0.0075, 0.4527], ["O", 0.2757, 0.582, 0.9587], ["O", 0.0393, 0.7298, 0.6314], ["O", 0.272, 0.5912, 0.4642], ["O", 0.8166, 0.4926, 0.5956], ["O", 0.6814, 0.7199, 0.4569], ["Ge", 0.7285, 0.7728, 0.1258], ["Ge", 0.3539, 0.4876, 0.0311], ["O", 0.9299, 0.3719, 0.9497], ["O", 0.7712, 0.6526, 0.0578], ["O", 0.3424, 0.2198, 0.3775], ["O", 0.5909, 0.467, 0.5214], ["O", 0.1351, 0.7784, 0.4101], ["Ge", 0.1267, 0.9228, 0.3807], ["O", 0.4406, 0.0169, 0.449], ["Ge", 0.7231, 0.411, 0.5127], ["Ge", 0.2384, 0.2847, 0.4477], ["O", 0.434, 0.5726, 0.1192], ["Ge", 0.9379, 0.3159, 0.8209], ["O", 0.0433, 0.5722, 0.0367], ["Ge", 0.0499, 0.708, 0.0713], ["O", 0.9597, 0.1172, 0.6076], ["O", 0.1349, 0.3417, 0.3643], ["O", 0.8499, 0.994, 0.9319], ["O", 0.4939, 0.6323, 0.3586], ["Ge", 0.1243, 0.8016, 0.7266], ["O", 0.3295, 0.933, 0.8645], ["O", 0.2915, 0.6977, 0.2606], ["Ge", 0.7984, 0.3632, 0.2647], ["O", 0.1792, 0.7793, 0.0658], ["O", 0.6782, 0.8681, 0.0326], ["O", 0.8156, 0.8398, 0.2187], ["O", 0.385, 0.8346, 0.0837], ["Sc", 0.4467, 0.5128, 0.4913], ["O", 0.8189, 0.4485, 0.1431], ["O", 0.9344, 0.3261, 0.5127], ["Ge", 0.1217, 0.1303, 0.9], ["O", 0.3512, 0.1697, 0.1536], ["O", 0.4443, 0.4263, 0.3201], ["Ge", 0.496, 0.536, 0.243], ["O", 0.4395, 0.1347, 0.814], ["O", 0.0068, 0.7036, 0.2105], ["O", 0.6297, 0.4968, 0.2055], ["Sc", 0.1355, 0.0411, 0.6167], ["O", 0.206, 0.7255, 0.8149], ["O", 0.0308, 0.936, 0.509], ["Ge", 0.9584, 0.8118, 0.5414], ["O", 0.6923, 0.2664, 0.2554], ["O", 0.554, 0.8766, 0.3287]]}, "structure_after_r2scan": {"lattice_angstrom": [[12.057, -0.296, 0.329], [-0.296, 12.354, 0.254], [0.329, 0.254, 11.816]], "sites_fractional": [["O", 0.9692, 0.8205, 0.996], ["Ge", 0.3583, 0.9133, 0.5613], ["O", 0.4167, 0.6985, 0.8378], ["O", 0.8281, 0.2418, 0.7956], ["Ge", 0.0096, 0.2076, 0.519], ["O", 0.9796, 0.188, 0.3809], ["Sc", 0.4568, 0.2796, 0.2152], ["O", 0.6117, 0.0693, 0.9465], ["Ge", 0.6972, 0.7905, 0.5787], ["O", 0.12, 0.3404, 0.1325], ["O", 0.0567, 0.0464, 0.9614], ["Ge", 0.7192, 0.5305, 0.0748], ["O", 0.1362, 0.1604, 0.2201], ["Sc", 0.3243, 0.8029, 0.9277], ["O", 0.5238, 0.1283, 0.2534], ["O", 0.6524, 0.9195, 0.5451], ["Ge", 0.5904, 0.9693, 0.426], ["Ge", 0.336, 0.0548, 0.7704], ["O", 0.444, 0.8527, 0.6588], ["Sc", 0.0003, 0.4429, 0.0824], ["O", 0.0232, 0.9256, 0.2776], ["O", 0.7146, 0.2759, 0.5537], ["O", 0.6309, 0.7041, 0.2078], ["O", 0.6064, 0.2869, 0.8374], ["O", 0.411, 0.6069, 0.6392], ["Sc", 0.7954, 0.1779, 0.6543], ["O", 0.0461, 0.5011, 0.5218], ["O", 0.2866, 0.3974, 0.5281], ["Ge", 0.9351, 0.4472, 0.6147], ["O", 0.6882, 0.4675, 0.9518], ["O", 0.7641, 0.4472, 0.3781], ["Ge", 0.0609, 0.2701, 0.2716], ["O", 0.6595, 0.0972, 0.7128], ["O", 0.0587, 0.2538, 0.8137], ["O", 0.5566, 0.3012, 0.0805], ["O", 0.9476, 0.357, 0.2466], ["O", 0.2529, 0.9268, 0.257], ["Ge", 0.1839, 0.5004, 0.5571], ["Sc", 0.352, 0.0688, 0.3125], ["O", 0.2279, 0.2069, 0.9718], ["O", 0.3335, 0.3559, 0.1189], ["Ge", 0.5932, 0.7352, 0.3457], ["Ge", 0.7231, 0.0068, 0.002], ["O", 0.1987, 0.1048, 0.7674], ["Ge", 0.2844, 0.8199, 0.1673], ["Ge", 0.975, 0.9402, 0.9113], ["Sc", 0.2857, 0.5856, 0.7995], ["O", 0.6214, 0.7243, 0.6932], ["O", 0.9578, 0.4462, 0.7578], ["O", 0.3329, 0.043, 0.6222], ["O", 0.156, 0.2041, 0.5423], ["Ge", 0.5774, 0.3674, 0.9502], ["O", 0.9064, 0.7514, 0.4183], ["O", 0.2099, 0.8801, 0.6297], ["Ge", 0.584, 0.1468, 0.8235], ["Ge", 0.2293, 0.2372, 0.1158], ["O", 0.8305, 0.8095, 0.6238], ["O", 0.1914, 0.5129, 0.6981], ["O", 0.46, 0.4423, 0.9202], ["O", 0.6946, 0.0602, 0.3673], ["Ge", 0.9396, 0.8052, 0.2807], ["Ge", 0.2621, 0.7217, 0.4023], ["O", 0.039, 0.9089, 0.7759], ["Ge", 0.6688, 0.1296, 0.2386], ["Ge", 0.4766, 0.7197, 0.6991], ["O", 0.3586, 0.8041, 0.4653], ["O", 0.747, 0.075, 0.1273], ["O", 0.216, 0.0173, 0.4392], ["O", 0.259, 0.5273, 0.9557], ["O", 0.0331, 0.7247, 0.6389], ["O", 0.2651, 0.5902, 0.4619], ["O", 0.8056, 0.4949, 0.5906], ["O", 0.6711, 0.709, 0.4617], ["Ge", 0.7335, 0.7739, 0.1185], ["Ge", 0.3625, 0.4724, 0.0291], ["O", 0.9301, 0.3528, 0.9792], ["O", 0.772, 0.6631, 0.04], ["O", 0.353, 0.2179, 0.3838], ["O", 0.5775, 0.4594, 0.532], ["O", 0.1342, 0.7796, 0.4109], ["Ge", 0.1291, 0.9222, 0.3742], ["O", 0.45, 0.9998, 0.452], ["Ge", 0.7098, 0.4109, 0.5183], ["Ge", 0.2473, 0.2861, 0.4444], ["O", 0.4185, 0.5706, 0.119], ["Ge", 0.935, 0.3226, 0.8397], ["O", 0.0363, 0.592, 0.016], ["Ge", 0.049, 0.7202, 0.061], ["O", 0.9667, 0.1029, 0.6161], ["O", 0.15, 0.346, 0.3615], ["O", 0.8424, 0.9932, 0.9096], ["O", 0.4882, 0.6268, 0.3568], ["Ge", 0.1201, 0.7992, 0.7255], ["O", 0.3163, 0.9398, 0.8543], ["O", 0.2949, 0.706, 0.2588], ["Ge", 0.804, 0.3756, 0.2635], ["O", 0.1865, 0.7828, 0.0605], ["O", 0.6772, 0.8717, 0.0346], ["O", 0.8186, 0.8366, 0.2143], ["O", 0.3936, 0.8412, 0.0705], ["Sc", 0.4389, 0.5074, 0.4944], ["O", 0.8284, 0.4703, 0.1442], ["O", 0.9332, 0.3099, 0.5767], ["Ge", 0.1271, 0.1572, 0.8867], ["O", 0.3424, 0.1615, 0.1685], ["O", 0.4412, 0.4243, 0.3228], ["Ge", 0.4911, 0.5362, 0.2375], ["O", 0.4385, 0.1439, 0.8099], ["O", 0.0043, 0.7059, 0.2051], ["O", 0.6206, 0.4954, 0.1866], ["Sc", 0.1337, 0.0335, 0.6088], ["O", 0.1933, 0.726, 0.821], ["O", 0.0295, 0.9278, 0.5091], ["Ge", 0.9562, 0.8024, 0.5434], ["O", 0.7138, 0.2654, 0.2495], ["O", 0.5665, 0.8701, 0.3255]]}, "run_times": ["r²SCAN and HSE06 on the channel's crystal in our DFT code (8 atoms): 8 s on 16 vCPUs (Intel Xeon).", "melt, quench and vibrations of the glass with PET-MAD, 6 runs (116 atoms): 2,376 to 3,223 s each on 4 vCPUs (AMD EPYC).", "r²SCAN relaxation of the glass in our DFT code, 6 runs (116 atoms): 226 to 711 s each on 16 vCPUs (AMD EPYC, Intel Xeon).", "levels of the glass in our DFT code, once with HSE06 and twice with dielectric-dependent PBE0, 6 runs (116 atoms): 438 to 780 s each on 16 vCPUs (AMD EPYC).", "melt and quench of the insulator on the channel with PET-MAD, 10 runs (296 atoms): 1,007 to 4,465 s each on 16 vCPUs (AMD EPYC, Intel Xeon).", "r²SCAN relaxation of the stack in our DFT code, 10 runs (392 atoms): 260 to 508 s each on 16 vCPUs (AMD EPYC, Intel Xeon)."]}